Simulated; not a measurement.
{"formula": "Rb2GeS3", "space_group": "C2/m", "property": "effective masses", "method": {"name": "r²SCAN+rVV10 without spin–orbit coupling or phonons, as the bare bands' conductivity masses, averaged over each edge's carriers at 300 K", "program": "The DFT code and BoltzTraP2 26.3.1", "known_error": "We have no test on bands as narrow as its holes', whose masses depend strongly on the functional, and whose real carriers often hop as small polarons, while in our tests the electrons' masses of 12 semiconductors were 8% off HSE06's."}, "notes": ["A carrier's mass is the harmonic mean over directions.", "The distance to the next band is the least at one k-point, among the states within 0.1 eV of the edge.", "Coordinates of k are in the reciprocal axes of the conventional cell.", "The remaining notes are on the crystal's structure and ground state.", "The gap in r²SCAN+rVV10 is typically 20 to 30% too narrow, by our tests."], "caution": "The crystal's structure or ground state is in some doubt; see the notes after the results.", "structure": {"cell": {"a": 13.324, "b": 6.865, "c": 9.578, "beta": 124.86}, "sites": [["Rb", "4i", 0.082, 0, 0.3626], ["Rb", "4i", 0.3058, 0, 0.1844], ["Ge", "4i", 0.3805, 0, 0.8144], ["S", "4g", 0, 0.2552, 0], ["S", "4i", 0.2035, 0, 0.774], ["S", "4i", 0.3874, 0, 0.5948]], "relaxed_in": "r²SCAN+rVV10", "starting_structure": "a calculated one from the Alexandria database"}, "values": {"electron_mass_mₑ": 1.2, "electron_masses_by_direction_mₑ": {"along b": 0.9, "at 22° from [101]": 0.91, "along [10−1]": 2.9}, "electron_density_of_states_mass_mₑ": 1.3, "effective_density_of_conduction_states_at_300_K_per_cm3": 3.5e+19, "conduction_bottom_at": "zone-boundary point k = (1, 0, −0.5)", "distance_to_the_next_conduction_band_eV": 0.68, "hole_mass_mₑ": 3.1, "hole_masses_by_direction_mₑ": {"along b": 2.1, "at 4° from the normal to the ab plane": 3.2, "at 4° from a": 6.1}, "hole_density_of_states_mass_mₑ": 3.0, "effective_density_of_valence_states_at_300_K_per_cm3": 1.3e+20, "valence_top_at": "Γ", "distance_to_the_next_valence_band_eV": 0.0}, "ground_state": {"method": "r²SCAN+rVV10", "program": "dft", "energy_above_hull_meV_per_atom": 0, "magnetic_order": "none"}, "notes_on_the_results": {"notes": ["The remaining notes are on the crystal's structure and ground state.", "The crystal's relaxation began in space group P-1 with 12 atoms in the primitive cell, and ended within 0.03 Å of the higher symmetry of space group C2/m.", "Learned potentials relaxed some other structures of this formula and put them higher, and DFT didn't calculate them, so one may still be lower."]}, "run_times": {"this_property": ["r²SCAN+rVV10 single point with band energies, 5 runs (12 atoms, 36 k-points): from 7 s (bands at 85 k-points) to 42 s (bands at 320 k-points) on 16 vCPUs, summing to 2.1 min.", "BoltzTraP2, band interpolation and Boltzmann transport (12 atoms, 7 bands, 572 irreducible k-points): 10 s on 4 vCPUs (AMD EPYC).", "Together these used 34 vCPU-minutes."]}}